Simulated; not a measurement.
{"formula": "Sr2GeO4", "space_group": "P2_1/c", "property": "infrared spectrum", "method": {"name": "r²SCAN, from the harmonic vibrations at Γ and the Born charges", "program": "dft", "known_error": "In our tests of r²SCAN on 200 measured infrared and Raman lines of 41 crystals, half of the frequencies were within 1.6% and nine in ten within 7%, soft ones worst, but no intensity was compared with a measurement."}, "notes": ["By symmetry, the optical modes are 21Ag + 21Bg, seen in Raman spectra alone; and 20Au + 19Bu, seen in infrared spectra alone.", "The lines are at their harmonic, transverse frequencies. Stability away from Γ wasn't calculated. Only some are described one by one, mostly the strongest. Intensities are areas, averaged over directions and for a mole of the formula as it's written. A relative one has the largest as 100, and is null where symmetry forbids the line. Brackets give the direction of the field that is absorbed. Only the main shares of the kinetic energy are given. A line with no motion named may still stretch bonds.", "The remaining notes are on the crystal's structure and ground state.", "The gap in r²SCAN is typically 20 to 30% too narrow, by our tests."], "caution": "Some of these results are doubtful; see the notes after them.", "structure": {"cell": {"a": 5.844, "b": 7.218, "c": 11.096, "beta": 116.92}, "sites": [["Sr", "4e", 0.0193, 0.0028, 0.3002], ["Sr", "4e", 0.2994, 0.6535, 0.571], ["Ge", "4e", 0.347, 0.217, 0.5821], ["O", "4e", 0.1437, 0.1693, 0.138], ["O", "4e", 0.2653, 0.1709, 0.9253], ["O", "4e", 0.2753, 0.5176, 0.061], ["O", "4e", 0.3269, 0.7472, 0.3081]], "relaxed_in": "r²SCAN", "starting_structure": "a calculated one from the Materials Project"}, "values": {"infrared_active_lines": 39, "strongest_line_cm-1": 709, "its_intensity_km_per_mol": 476, "total_intensity_km_per_mol": 3784, "highest_polar_longitudinal_frequency_cm-1": 841, "lines": [{"frequency_cm-1": 66, "symmetry": "Bg", "relative_intensity": null, "raman_active": true, "kinetic_energy": "Sr 69%, O 19%"}, {"frequency_cm-1": 190, "symmetry": "Au (∥ b)", "relative_intensity": 71, "raman_active": false, "kinetic_energy": "Sr 48%, O 33%, Ge 19%"}, {"frequency_cm-1": 334, "symmetry": "Bu (⊥ b)", "relative_intensity": 61, "raman_active": false, "kinetic_energy": "O 70%, Ge 30%", "motion": "bends GeO₄ groups"}, {"frequency_cm-1": 363, "symmetry": "Au (∥ b)", "relative_intensity": 36, "raman_active": false, "kinetic_energy": "O 77%, Ge 22%", "motion": "bends GeO₄ groups"}, {"frequency_cm-1": 363, "symmetry": "Bu (⊥ b)", "relative_intensity": 51, "raman_active": false, "kinetic_energy": "O 81%, Ge 19%", "motion": "bends GeO₄ groups"}, {"frequency_cm-1": 683, "symmetry": "Bu (⊥ b)", "relative_intensity": 96, "raman_active": false, "kinetic_energy": "O 85%, Ge 15%", "motion": "stretches Ge–O antisymmetrically"}, {"frequency_cm-1": 709, "symmetry": "Bu (⊥ b)", "relative_intensity": 100, "raman_active": false, "kinetic_energy": "O 82%, Ge 18%", "motion": "stretches Ge–O antisymmetrically"}, {"frequency_cm-1": 723, "symmetry": "Au (∥ b)", "relative_intensity": 57, "raman_active": false, "kinetic_energy": "O 87%", "motion": "stretches Ge–O"}, {"frequency_cm-1": 793, "symmetry": "Au (∥ b)", "relative_intensity": 60, "raman_active": false, "kinetic_energy": "O 93%", "motion": "stretches Ge–O"}, {"frequency_cm-1": 800, "symmetry": "Bu (⊥ b)", "relative_intensity": 3, "raman_active": false, "kinetic_energy": "O 91%", "motion": "stretches Ge–O"}], "all_absorbing_lines_cm-1": [72, 75, 93, 105, 123, 128, 133, 136, 141, 147, 152, 163, 165, 182, 183, 190, 192, 209, 212, 227, 233, 293, 309, 315, 334, 343, 346, 363, 363, 397, 412, 683, 701, 709, 723, 739, 756, 793, 800], "their_relative_intensities": [0, 0, 0, 4, 32, 0, 5, 1, 34, 2, 8, 4, 3, 2, 30, 71, 26, 2, 10, 1, 0, 3, 0, 3, 61, 21, 24, 36, 51, 4, 2, 96, 0, 100, 57, 23, 15, 60, 3]}, "ground_state": {"method": "r²SCAN", "program": "dft", "energy_above_hull_meV_per_atom": 0, "magnetic_order": "none"}, "notes_on_the_results": {"notes": ["The second strongest line, at 683 cm⁻¹, is 96% as strong as the strongest, so a small error could make them change places.", "The Born charges, as means over directions and each element's atoms, are 2.51 for Sr, 2.92 for Ge and −1.98 for O."]}, "run_times": {"this_property": ["r²SCAN DFPT Γ-point phonons, permittivity and Born charges with their ground state (28 atoms, 24 k-points, 96-point k-mesh for the field's response in a reduced basis): 8.6 min on 16 vCPUs (AMD EPYC)."]}}